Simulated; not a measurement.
{"formula": "La3Ir2Cu4", "space_group": "C2/m", "property": "relaxed structure and formation energy", "method": {"name": "r²SCAN", "program": "our DFT code", "known_error": "On alloys and other crystals with few anions or none in our tests, it missed measured formation enthalpies by 0.05 eV per atom and volumes by 1.5% on average. Its competing phases and elements may have used any of our builds. Put on one zero, their energies agreed within 0.13 meV per atom in nine of ten, but about one magnetic run in fifty ended in another state."}, "notes": ["A learned potential took the relaxation's first steps, and DFT finished it. No distortion of lower symmetry was looked for, except any that an order of spins or orbitals brings, so the crystal may be unstable against one.", "The values with spin–orbit coupling rest on a further run, with no atom moved. All the others leave it out. In our tests on six compounds, our DFT code and VASP differed by 0.01 eV per atom on average in the coupling's effect on the formation energy.", "The hull is built from a list of measured and predicted phases of these elements, in the same method. Most of those were relaxed by a learned potential and then loosely by DFT, which in a few left the potential's cell as it was.", "In our tests the cohesive energies of 22 transition metals missed by 0.4 eV per atom on average, and a compound carries its elements' errors in proportion.", "The states at the Fermi level are averaged over about 0.1 eV.", "A label such as La1 counts that element's sites, in the structure's order.", "The formation energy is relative to double hcp La, fcc Ir and fcc Cu.", "Our list of phases has no other structure of this formula, so none was compared."], "structure": {"cell": {"a": 11.066, "b": 4.217, "c": 8.417, "beta": 106.85}, "sites": [["La", "2a", 0, 0, 0], ["La", "4i", 0.3222, 0, 0.3466], ["Ir", "4i", 0.3894, 0, 0.7272], ["Cu", "4i", 0.0399, 0, 0.3813], ["Cu", "4i", 0.2753, 0, 0.9445]], "relaxed_in": "r²SCAN", "before_relaxation": {"source": "a calculated one from the Alexandria database", "space_group": "C2/m", "cell": {"a": 11.059, "b": 4.266, "c": 8.496, "beta": 108.17}, "sites": [["La", "2a", 0, 0, 0], ["La", "4i", 0.3206, 0, 0.3486], ["Ir", "4i", 0.3903, 0, 0.7284], ["Cu", "4i", 0.0373, 0, 0.3792], ["Cu", "4i", 0.2755, 0, 0.9444]]}}, "values": {"formation_energy_eV_per_atom": -0.397, "energy_above_hull_meV_per_atom": 44, "cohesive_energy_eV_per_atom": 5.02, "band_gap_eV": 0.0, "states_at_fermi_level_per_eV_per_atom": 0.47, "unenhanced_sommerfeld_coefficient_mJ_per_K2_per_mol_of_atoms": 1.11, "density_g_per_cm3": 9.32, "volume_Å3_per_atom": 20.88, "magnetic_order": "none", "formation_energy_with_spin_orbit_eV_per_atom": -0.385, "band_gap_with_spin_orbit_eV": 0.0, "states_at_fermi_level_with_spin_orbit_per_eV_per_atom": 0.47, "dimensions_of_bonding": 3, "is_polar": false, "nearest_neighbours_Å": {"Cu–Cu": 2.41, "Ir–Cu": 2.5, "La–Ir": 3.07}, "neighbours": {"La1": "4 Ir at 3.10 Å, 8 Cu (2 at 3.11, 4 at 3.19 and 2 at 3.21 Å) and 2 La at 3.90 Å", "La2": "4 Ir (1 at 3.07, 2 at 3.08 and 1 at 3.42 Å), 8 Cu at 3.15 to 3.27 Å and 4 La (1 at 3.90, 2 at 4.01 and 1 at 4.03 Å)", "Ir": "3 Cu (1 at 2.50 and 2 at 2.51 Å) and 6 La at 3.07 to 3.42 Å", "Cu1": "1 Cu at 2.41 Å, 2 Ir at 2.51 Å and 6 La at 3.11 to 3.22 Å", "Cu2": "2 Cu at 2.44 Å, 1 Ir at 2.50 Å and 6 La at 3.17 to 3.27 Å"}, "lowest_mixture_of_other_formulas": [{"formula": "LaCu5", "space_group": "P6/mmm", "share_of_atoms": 0.533, "formation_energy_eV_per_atom": -0.137, "structure_is_from": "the Materials Project"}, {"formula": "LaIr", "space_group": "P6_3/mmc", "share_of_atoms": 0.311, "formation_energy_eV_per_atom": -0.8, "structure_is_from": "Alexandria"}, {"formula": "La4Ir3", "space_group": "I-43d", "share_of_atoms": 0.156, "formation_energy_eV_per_atom": -0.76, "structure_is_by_analogy": true}], "energy_above_that_mixture_meV_per_atom": 44}, "notes_on_the_results": {"notes": ["The relaxed crystal is itself among the listed phases, one from Alexandria.", "No lower state came from starting with parallel or opposed spins."]}, "run_times": {"relaxation_and_ground_state": ["The learned potential PET-MAD, first guess at the structure, which DFT may not use (9 atoms): 15 s on 4 vCPUs (AMD EPYC).", "Our DFT code, r²SCAN single point, 3 runs (9 atoms): from 12 s (60 k-points, spin-polarised) to 17 s (240 k-points, light settings) on 4 vCPUs (AMD EPYC), summing to 41 s.", "Our DFT code, r²SCAN single point, 9 runs: from 9 s (9 atoms, 200 k-points, spin-polarised, light settings) to 35 s (18 atoms, 120 k-points, spin-polarised, light settings) on 16 vCPUs (AMD EPYC), summing to 2.9 min.", "Our DFT code, r²SCAN relaxation (9 atoms, 240 k-points, 6 steps): 19 s on 16 vCPUs (AMD EPYC).", "Our DFT code, r²SCAN single point with band energies (9 atoms, 240 k-points, bands at 353 k-points): 16 s on 16 vCPUs (AMD EPYC).", "Our DFT code, r²SCAN single point with density of states (9 atoms, 98 k-points, 784-point k-mesh for the density of states): 12 s on 16 vCPUs (AMD EPYC).", "Our DFT code, r²SCAN+SOC single point with density of states (9 atoms, 98 k-points, 784-point k-mesh for the density of states): 40 s on 16 vCPUs (AMD EPYC).", "Together these used 73 vCPU-minutes."]}}